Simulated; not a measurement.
{"fragment": "NO", "formula": "NO", "covered_by": "Me-amd*, 4 in the cell, or 2.5 a nm²", "abbreviations": {"Me-amd": "N,N'-dimethylacetamidinate, C4H9N2"}, "face": "Rh(111)", "about": "Part of a network of reactions for the thermal atomic layer deposition of Rh on itself. The slab was cut from the crystal at rev-vdW-DF2's lattice (a = 3.811 Å), and is 6.6 Å thick, with its lowest 50% of atoms held. In rev-vdW-DF2's tests of this slab with Cl, CO and an adatom, a finer k-mesh than the energies' moved an energy of adsorption by up to 0.01 eV (0.6%), a wider cell (where the site was the same) by 0.04 eV (2.1%), and more held layers by 0.06 eV (3.0%), where the percentages are of those energies' mean size. The clean slab has no moment in rev-vdW-DF2, but r²SCAN+rVV10 has a magnetic state that is 3 meV an atom lower, which isn't used.", "method": "Plane-wave PAW DFT in our DFT code. rev-vdW-DF2 made the structures and vibrations, from starts that learned potentials proposed, and r²SCAN+rVV10, optB88-vdW and RPBE are single points on those structures. optB88-vdW is close kin to rev-vdW-DF2, so their agreement shows little. RPBE has no dispersion, so it binds large fragments too weakly, to the slab and to each other. A star marks what is adsorbed. Energies are electronic, with no zero-point energy unless they say so. PET-MAD ran with D3 dispersion. The slab is Rh100, with its lowest 50 atoms held, in a cell of 1.57 nm² by 25 Å, with a dipole correction. Its k-mesh is 2×2 shifted for structures and 3×3 for energies, which are extrapolated from a Gaussian smearing of 0.2 eV. Each energy had a search for lower electronic states. rev-vdW-DF2's also tested for a magnet, and the other methods have spin only where it found one. In a bond or a structure the slab's atoms are marked (s) and the layer's (l), and z is from the slab's highest atom under the layer alone. Atoms count as bonded within 1.22 times the sum of their covalent radii plus 0.1 Å, and hollows of different stacking aren't told apart. Wavenumbers are with the slab held still, so by the reduced mass the stretch of a bond to one of its atoms is too low, by up to about half where that atom is much the lighter. The layer is held still too, so the stretch of a heavy atom's bond to one of its light atoms can be several times too low. The layer's copies are spectators, and whatever the equation names is added to them. Every structure has that same count, which stay whole on the slab but are arranged anew, and its energy is taken against the layer alone, as its own search arranged it, which needn't be the lowest way. What is added can squeeze the spectators into the rest of a small cell, which can cost more than on a wide face at this coverage. Only a metal atom that is added, bare or in a complex, may bond to spectators, and not if one of its ligands is their like. Any other bond to one counts as another species, and so as another step. Whether such a layer would form, or last at a process's temperature, isn't tested here.", "the_layer_alone_in_rev-vdW-DF2": {"copies_by_their_bonds": {"N to 1 Rh (×2)": 4}}, "known_errors": ["Against 9 binding energies of H, O and small molecules on Ru, Rh and Ir, derived from measurements, the mean absolute error was 0.33 eV (29% of the mean size) in rev-vdW-DF2, 0.49 (43%) in r²SCAN+rVV10, 0.33 (29%) in optB88-vdW and 0.29 (25%) in RPBE. In rev-vdW-DF2, all of them were too strong. RPBE's error is mostly that of NH₃ and two alkanes, which it binds too weakly or not at all. In rev-vdW-DF2, 7 differences between them of over 0.2 eV (0.61 on average) were 25% off, and 100% had the right sign. So rev-vdW-DF2 missed our pass mark (0.2 eV and 25%, with differences under 50% off and 85% right in sign). Trends between faces are barely tested. No measured case had a halogen, a precursor or a large ligand, or was on Mo or a compound.", "That check is of clean faces. Among spectators only two values were checked, water's binding among O on Ru and CO's barrier to burning among O on Rh (with 0.44 of a layer, against the measured 0.5), and the mean absolute error was 0.18 eV (20% of the mean size) in rev-vdW-DF2, 0.33 (37%) in r²SCAN+rVV10, 0.18 (21%) in optB88-vdW and 0.27 (30%) in RPBE. These are too few for a pass.", "A lower arrangement may exist. A fragment that is no step's reactant has seldom had such a start.", "Of 161 random states and tops on covered faces, a search twice as long from another seed found one lower by over 0.1 eV for 29 (18%), by 1.12 eV at most, and only a higher one for 25. It found one for 1 of the 2 that had none.", "In 14 random cases with no spin in the narrower cells, VASP's r²SCAN+rVV10 gave the saddles' heights over their two ends within 0.008 eV of this program's on average (1.0% of their mean size), and 0.04 eV at worst."], "search": "The learned potential PET-MAD relaxed 73 starts, and then 32 changes to the lowest. Another learned potential relaxed the lowest again. DFT relaxed 4 of the proposed structures.", "reaction": "NO(g) → NO*", "its_energy_eV": {"covered": {"rev-vdW-DF2": -2.91, "r²SCAN+rVV10": -3.0, "optB88-vdW": -2.85, "RPBE": -2.01, "range": "0.99 eV, 37% of their mean size (0.15 eV without RPBE)", "signs": "agree"}, "clean": {"rev-vdW-DF2": -2.68, "r²SCAN+rVV10": -2.76, "optB88-vdW": -2.6, "RPBE": -2.01}}, "rise_from_the_clean_face_eV": {"rev-vdW-DF2": -0.23, "r²SCAN+rVV10": -0.24, "optB88-vdW": -0.25, "RPBE": 0.0, "range": "0.25 eV, 139% of their mean size (0.02 eV without RPBE)", "signs": "too near zero to tell"}, "in_rev-vdW-DF2": {"bonded": "N to 3 Rh", "bonded_on_the_clean_face": "N to 3 Rh", "bonds_to_the_slab_Å": {"N1–Rh(s)": [2.02, 2.02, 2.02]}, "own_bonds_Å": {"N1–O2": 1.23}, "bader_charge_e": -0.61, "bader_charges_e": {"N1": -0.13, "O2": -0.48}, "work_function_eV": {"the_layer_alone": 3.09, "with_it": 3.23}, "wavenumbers_cm-1": "165 172 340 429 433 1382", "to_the_nearest_spectators_Å": ["O2–H(l) 2.63", "N1–N(l) 3.34", "O2–H(l) 3.96"], "structure_Å": "N1 0.00 0.00 1.21; O2 0.00 -0.01 2.44; Rh(s) -1.36 -0.81 -0.05; Rh(s) 1.35 -0.81 -0.05; Rh(s) 0.00 1.58 -0.06; H(l) -1.19 2.24 3.11; N(l) 2.89 1.47 2.01; H(l) -0.99 -3.78 3.14"}, "notes": ["Some of the clean face's values are from a cell of another width."], "run_times": ["a search for a fragment's layers with the learned potential PET-MAD (220 atoms): 6,507 s on 16 vCPUs (AMD EPYC).", "anneals by molecular dynamics, and relaxations with a learned potential, and not DFT (160 atoms): 91 s on one shared H100.", "relaxations with a learned potential, and not DFT, 2 runs (160 to 162 atoms): 2 s each on one shared H100.", "rev-vdW-DF2 relaxation of a slab in our DFT code, 8 runs (160 to 162 atoms): 198 to 953 s each on 16 vCPUs (AMD EPYC, Intel Xeon).", "rev-vdW-DF2 single point on a slab in our DFT code, with a search for lower electronic states, 3 runs (160 to 162 atoms): 145 to 2,032 s each on 16 vCPUs (AMD EPYC, Intel Xeon).", "a search for a fragment's poses with the learned potential PET-MAD (102 atoms): 219 s on 16 vCPUs (AMD EPYC).", "a search for a fragment's poses among spectators with the learned potential PET-MAD (162 atoms): 723 s on 16 vCPUs (AMD EPYC).", "r²SCAN+rVV10 single point on a slab in our DFT code, with a search for lower electronic states, 2 runs (160 to 162 atoms): 411 to 426 s each on 16 vCPUs (AMD EPYC, Intel Xeon).", "optB88-vdW single point on a slab in our DFT code, with a search for lower electronic states, 2 runs (160 to 162 atoms): 123 to 184 s each on 16 vCPUs (AMD EPYC, Intel Xeon).", "RPBE single point on a slab in our DFT code, with a search for lower electronic states, 2 runs (160 to 162 atoms): 106 to 175 s each on 16 vCPUs (AMD EPYC).", "rev-vdW-DF2 force constants of an adsorbate by finite differences in our DFT code (162 atoms): 2,301 s on 16 vCPUs (Intel Xeon)."]}